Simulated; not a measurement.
{"formula": "MnCoPt6", "space_group": "P4/mmm", "property": "magnetic ground state among collinear orders", "method": {"name": "r²SCAN", "program": "dft", "known_error": "On metals of V to Ni other than oxides and halides in our tests, it told rightly whether a magnet has a net moment or is an antiferromagnet in 82 of 96, made strong magnets' net moments 14% too large on average, and gave moments to 13 of 22 that have no magnetic order. Its competing phases and elements may have used any of our builds. Put on one zero, their energies agreed within 0.13 meV per atom in nine of ten, but about one magnetic run in fifty ended in another state."}, "notes": ["The moments are spins alone, and a site's is that within a sphere whose radius is about 0.4 of its atom's shortest bond.", "The values with spin–orbit coupling rest on a further run, with no atom moved and the spins started along c. All the others leave it out.", "r²SCAN puts the magnetic metals Cr, Fe and Co too low in energy beside many of their compounds, so one that has been made can seem unstable, most of all where that element is among its competing phases.", "Plain r²SCAN's moments in the antiferromagnetic metals that we tested were about right where the measured ones are large, but 1 to 2 μB too high where those are about 2 μB or less. Plain r²SCAN also gives moments, small or large, to many metals that have no magnetic order."], "caution": "Some of these results are doubtful; see the notes after them.", "values": {"magnetic_order": "antiferromagnetic", "kind_of_order_is_decided_in_this_method": true, "net_moment_μB_per_formula_unit": 0.0, "site_moments_μB": {"Mn": [4.13, -4.13], "Co": [2.34, -2.34]}, "with_spin_orbit": {"sizes_of_spin_moments_μB": {"Mn": 4.11, "Co": 2.33}}, "without_it_on_the_same_k_points": {"sizes_of_spin_moments_μB": {"Mn": 4.14, "Co": 2.34}}, "list_of_orders": [{"order": "the ground state's order (spins opposed in all of the Mn–Mn pairs at 3.88 Å, all of the Co–Co pairs at 3.88 Å and none of the Co–Mn pairs at 3.91 Å)", "energy_meV_per_magnetic_atom": -15.7}, {"order": "parallel spins", "energy_meV_per_magnetic_atom": 0}, {"order": "spins opposed in half of the Mn–Mn pairs at 3.88 Å, half of the Co–Co pairs at 3.88 Å and half of the Co–Mn pairs at 3.91 Å", "energy_meV_per_magnetic_atom": 8.0}, {"order": "Co opposed to Mn (spins opposed in none of the Mn–Mn pairs at 3.88 Å, none of the Co–Co pairs at 3.88 Å and all of the Co–Mn pairs at 3.91 Å)", "energy_meV_per_magnetic_atom": 15.9}]}, "structure": {"cell": {"a": 3.893, "c": 7.773}, "sites": [["Mn", "1a", 0, 0, 0], ["Co", "1b", 0, 0, 0.5], ["Pt", "1c", 0.5, 0.5, 0], ["Pt", "1d", 0.5, 0.5, 0.5], ["Pt", "4i", 0, 0.5, 0.2535]], "relaxed_in": "r²SCAN", "starting_structure": "a calculated one from the Alexandria database"}, "ground_state": {"method": "r²SCAN", "program": "dft", "energy_above_hull_meV_per_atom": 2}, "notes_on_the_results": {"notes": ["By their coarse meshes of k-points, the list's energies can be several meV off.", "Spins are opposed in all of the Co–Co pairs at 3.89 Å and in all of the Mn–Mn pairs at 3.89 Å. The spins form alternating (110) layers, 2.8 Å apart.", "This is the lowest state found from 11 collinear starts. The list's distances and energies, per Mn or Co atom, are from rougher runs with fewer k-points, on the structure relaxed from parallel spins. With the two compared states relaxed and with the full k-points, this state lies 10.4 meV per Mn or Co atom below parallel spins. The list leaves out further states, from +15.0 up."]}}